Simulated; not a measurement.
{"formula": "Sr2In3Ge", "space_group": "Pmm2", "property": "Bader charges", "method": {"name": "r²SCAN, with Bader's analysis of the density", "program": "our DFT code", "known_error": "In our tests on over 100 crystals, our DFT code's and VASP's mean charges of an element differed by 0.01 e in the median, and by about 0.3 e at most, in perchlorates, where our DFT code's match a calculation with all the electrons."}, "notes": ["Sites are numbered by element in the order of the structure's list, and are given only where an element's atoms differ by 0.05 e or more.", "A Bader charge is not an oxidation state: in a salt it's usually smaller, and in an alloy it also counts how the atoms share the space.", "Our own script averages the atoms' charges, and gives any maximum of the density on a bond between two like atoms of a non-metal or metalloid to those atoms.", "Electrons between the atoms, as in an electride, count as an atom's unless the density has a maximum there."], "structure": {"cell": {"a": 4.824, "b": 4.72, "c": 8.067}, "sites": [["Sr", "1a", 0, 0, 0], ["Sr", "1b", 0, 0.5, 0.4805], ["In", "1c", 0.5, 0, 0.3202], ["In", "1c", 0.5, 0, 0.6618], ["In", "1d", 0.5, 0.5, 0.8313], ["Ge", "1d", 0.5, 0.5, 0.1585]], "relaxed_in": "r²SCAN", "starting_structure": "a calculated one from the Alexandria database"}, "values": {"mean_charges_e": {"Sr": 1.39, "In": -0.58, "Ge": -1.06}, "charges_of_unlike_sites_e": {"In1": -0.5, "In2": -0.69, "In3": -0.54}, "mean_basin_volumes_Å3": {"Sr": 22.2, "In": 35.0, "Ge": 34.3}}, "ground_state": {"method": "r²SCAN", "program": "our DFT code", "energy_above_hull_meV_per_atom": 73, "magnetic_order": "none"}, "run_times": {"this_property": ["Our DFT code, r²SCAN single point with Bader charges (6 atoms, 486 k-points): 62 s on 4 vCPUs (Intel Xeon)."]}}